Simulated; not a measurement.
{"formula": "Cs2Na2B10O17", "space_group": "C2/c", "property": "spin–orbit splittings at the band edges", "method": {"name": "r²SCAN with spin–orbit coupling", "program": "dft", "known_error": "In our tests on 11 semiconductors with no atom heavier than tellurium, r²SCAN's split-off energies were typically 5% under the measured ones (in Carrier and Wei, arXiv:cond-mat/0403409), while its gaps are usually too narrow, and its spin splittings have had only one test against measurement (Sakano et al., arXiv:1205.3005)."}, "notes": ["The bands, and so the gap, were made self-consistent with spin–orbit coupling, with no atom moved.", "The crystal has an inversion, which with time reversal keeps every level twofold, so no band's spins are split.", "Coordinates of k are in the reciprocal axes of the conventional cell.", "The remaining notes are on the crystal's structure and ground state.", "The gap in r²SCAN is typically 20 to 30% too narrow, by our tests."], "values": {"r²SCAN_gap_without_the_coupling_eV": 5.39, "r²SCAN_gap_with_the_coupling_eV": 5.39, "valence_top_at": "zone-boundary point k = (1, 0, 0)", "conduction_bottom_at": "Γ", "valence_spin_splitting_meV": 0, "valence_spin_splitting_coefficient_α_eV_Å": 0, "conduction_spin_splitting_meV": 0, "conduction_spin_splitting_coefficient_α_eV_Å": 0}, "structure": {"cell": {"a": 21.751, "b": 6.574, "c": 11.062, "beta": 105.41}, "sites": [["Cs", "8f", 0.0616, 0.1929, 0.0977], ["Na", "8f", 0.2339, 0.0405, 0.184], ["B", "8f", 0.0558, 0.2994, 0.7381], ["B", "8f", 0.1463, 0.3204, 0.6434], ["B", "8f", 0.1566, 0.1365, 0.8523], ["B", "8f", 0.168, 0.2221, 0.4396], ["B", "8f", 0.1814, 0.4273, 0.007], ["O", "4e", 0, 0.6119, 0.25], ["O", "8f", 0.0791, 0.3621, 0.6422], ["O", "8f", 0.0853, 0.1565, 0.8226], ["O", "8f", 0.1462, 0.1761, 0.5404], ["O", "8f", 0.1733, 0.0818, 0.3533], ["O", "8f", 0.1747, 0.4825, 0.1216], ["O", "8f", 0.1818, 0.2262, 0.979], ["O", "8f", 0.1822, 0.2333, 0.7596], ["O", "8f", 0.185, 0.4222, 0.4201]], "relaxed_in": "r²SCAN", "starting_structure": "a measured one from the Crystallography Open Database"}, "ground_state": {"method": "r²SCAN", "program": "dft", "energy_above_hull_meV_per_atom": 0, "magnetic_order": "none"}, "notes_on_the_results": {"notes": ["Without the coupling, neither edge is a threefold level that lies clear of the other bands, so no split-off energy is given."]}, "run_times": {"this_property": ["r²SCAN+SOC single point with band energies (62 atoms, 16 k-points, with a search for the band edges over many further k-points): 53 s on 16 vCPUs (AMD EPYC)."]}}